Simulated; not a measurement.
{"formula": "TaVRh6", "space_group": "P4/mmm", "property": "relaxed structure and formation energy", "method": {"name": "r²SCAN", "program": "dft", "known_error": "On alloys and other crystals with few anions or none in our tests, it missed measured formation enthalpies by 0.05 eV per atom and volumes by 1.5% on average. Its competing phases and elements may have used any of our builds. Put on one zero, their energies agreed within 0.13 meV per atom in nine of ten, but about one magnetic run in fifty ended in another state."}, "notes": ["A learned potential took the relaxation's first steps, and DFT finished it. No distortion of lower symmetry was looked for, except any that an order of spins or orbitals brings, so the crystal may be unstable against one.", "The values with spin–orbit coupling rest on a further run, with no atom moved. All the others leave it out.", "The hull is built from a list of measured and predicted phases of these elements, in the same method. Most of those were relaxed by a learned potential and then loosely by DFT, which in a few left the potential's cell as it was.", "In our tests the cohesive energies of 22 transition metals missed by 0.4 eV per atom on average, and a compound carries its elements' errors in proportion.", "The states at the Fermi level are averaged over about 0.1 eV.", "A label such as Rh1 counts that element's sites, in the structure's order.", "The formation energy is relative to bcc Ta, bcc V and fcc Rh.", "Our list of phases has no other structure of this formula, so none was compared."], "values": {"formation_energy_eV_per_atom": -0.522, "energy_above_hull_meV_per_atom": 15, "cohesive_energy_eV_per_atom": 6.18, "band_gap_eV": 0.0, "states_at_fermi_level_per_eV_per_atom": 0.47, "unenhanced_sommerfeld_coefficient_mJ_per_K2_per_mol_of_atoms": 1.11, "density_g_per_cm3": 12.64, "volume_Å3_per_atom": 13.95, "magnetic_order": "none", "formation_energy_with_spin_orbit_eV_per_atom": -0.521, "band_gap_with_spin_orbit_eV": 0.0, "states_at_fermi_level_with_spin_orbit_per_eV_per_atom": 0.47, "dimensions_of_bonding": 3, "is_polar": false, "nearest_neighbours_Å": {"Rh–Rh": 2.66, "V–Rh": 2.68, "Ta–Rh": 2.7}, "neighbours": {"Ta": "12 Rh (4 at 2.70 and 8 at 2.73 Å) [cuboctahedron]", "V": "12 Rh (8 at 2.68 and 4 at 2.70 Å) [cuboctahedron]", "Rh1": "8 Rh at 2.70 Å, 2 Ta at 2.70 Å and 2 V at 2.70 Å [cuboctahedron]", "Rh2": "8 Rh (2 at 2.66, 4 at 2.70 and 2 at 2.75 Å), 2 V at 2.68 Å and 2 Ta at 2.73 Å [cuboctahedron]"}, "shortest_distances_of_other_pairs_Å": {"Ta–Ta": 3.81, "V–V": 3.81, "Ta–V": 3.83}, "lowest_mixture_of_other_formulas": [{"formula": "TaRh3", "space_group": "Pm-3m", "share_of_atoms": 0.5, "formation_energy_eV_per_atom": -0.649, "structure_is_from": "the Materials Project"}, {"formula": "VRh3", "space_group": "P6_3/mmc", "share_of_atoms": 0.5, "formation_energy_eV_per_atom": -0.424, "structure_is_from": "the Materials Project"}], "energy_above_that_mixture_meV_per_atom": 15}, "structure": {"cell": {"a": 5.41, "c": 3.813}, "sites": [["Ta", "1a", 0, 0, 0], ["V", "1c", 0.5, 0.5, 0], ["Rh", "2f", 0, 0.5, 0], ["Rh", "4k", 0.2545, 0.2545, 0.5]], "relaxed_in": "r²SCAN", "before_relaxation": {"source": "a calculated one from the Alexandria database", "space_group": "P4/mmm", "cell": {"a": 5.463, "c": 3.845}, "sites": [["Ta", "1a", 0, 0, 0], ["V", "1c", 0.5, 0.5, 0], ["Rh", "2f", 0, 0.5, 0], ["Rh", "4k", 0.2549, 0.2549, 0.5]]}}, "notes_on_the_results": {"notes": ["The VRh₃ in the mixture lies 9 meV per atom below a measured form, which is in space group Pm-3m (COD 1523066).", "No lower state came from starting with parallel or opposed spins."]}, "run_times": {"relaxation_and_ground_state": ["The learned potential PET-OMat, first guess at the structure, which DFT may not use (8 atoms): 8 s on 4 vCPUs (AMD EPYC).", "r²SCAN single point, 11 runs: from 5 s (8 atoms, 300 k-points, light settings) to 36 s (16 atoms, 160 k-points, spin-polarised, light settings) on 4 vCPUs (Intel Xeon), summing to 3.0 min.", "r²SCAN single point (16 atoms, 160 k-points, spin-polarised, light settings): 14 s on 16 vCPUs (Intel Xeon).", "r²SCAN relaxation (8 atoms, 320 k-points, 5 steps): 11 s on 4 vCPUs (Intel Xeon).", "r²SCAN single point with band energies (8 atoms, 350 k-points, bands at 198 k-points): 21 s on 4 vCPUs (Intel Xeon).", "r²SCAN single point with density of states (8 atoms, 250 k-points, 2,000-point k-mesh for the density of states): 23 s on 4 vCPUs (Intel Xeon).", "r²SCAN+SOC single point with density of states (8 atoms, 250 k-points, 2,000-point k-mesh for the density of states): 16 s on 16 vCPUs (AMD EPYC).", "Together these used 24 vCPU-minutes."]}}